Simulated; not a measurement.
{"formula": "V2C", "space_group": "P-3m1", "property": "lattice thermal conductivity", "of": {"temperature_K": 300}, "method": {"name": "the phonons' Boltzmann equation with three-phonon, four-phonon and isotope scattering but none by electrons, and wave-like tunnelling between branches, on forces from r²SCAN", "program": "The DFT code, phono3py 4.13 and FourPhonon 1.3, with our own scripts for the force constants", "known_error": "In our test on six metals, against the lattice's part in published calculations that have the electrons' scattering, three came within 15% and three were about 2 to 4 times too high, and four carbides and nitrides that we checked for their high values were 4 to 9 times too high."}, "notes": ["The conductivity is a mean over directions, for the perfect lattice as it is at 0 K, whether or not that survives to this temperature.", "The force constants were fitted to the forces in 96 randomly displaced supercells, without the long-range forces of Born charges, which need a gap.", "In r²SCAN the crystal has no gap, or one of under 0.1 eV. Heat that electrons carry, which is most of a good metal's, is left out, and so is their scattering of phonons. In our test, InAs, InSb and black phosphorus, whose calculated gaps are under 0.1 eV, came within 13% of their measured conductivities. Cu, TiC and θ-TaN came within 15% of the lattice's part in published calculations that have that scattering, but W was 4 times as high. Al was about 2 to 3.5 times as high as published even without it.", "The strongest bonds set the cubic forces' share, which says little of a loosely held atom.", "The carriers' medians are weighted by the heat that each mode carries, and that of the free path needn't be the product of the other two. These medians follow whichever modes still carry the heat, so more scattering can raise them.", "The carriers' speed along a direction is only its part that way, and the figures that name no direction are of the mean.", "Branches are counted from the lowest at each wavevector.", "The phonons' mesh has 5,733 wavevectors, and a listed mode's share of the heat is that of all its equivalent wavevectors together. The modes nearest Γ also stand for the longer waves that the mesh misses, so their shares, and those of the lowest frequencies, depend on the mesh.", "The grains' walls are taken to scatter every phonon.", "The heat capacity and the diffusivity too are the vibrations' alone.", "The supercells' electrons are smeared by 0.2 eV, which weakens any anomaly that comes from the Fermi surface.", "Wavevectors q are in the reciprocal axes of the conventional cell.", "The remaining notes are on the crystal's structure and ground state.", "A real form can lie above another if it is made at high pressure or temperature. DFT can also misrank two forms, as r²SCAN puts rutile above anatase, and hcp Co above bcc."], "caution": "Some of these results are doubtful; see the notes after them.", "structure": {"cell": {"a": 2.877, "c": 4.502}, "sites": [["V", "2d", "1/3", "2/3", 0.2543], ["C", "1a", 0, 0, 0]], "relaxed_in": "r²SCAN", "starting_structure": "a calculated one from the Materials Project"}, "values": {"conductivity_W_per_m_K": 150, "conductivity_by_axis_W_per_m_K": {"a": 190, "b": 190, "c": 58}, "isotopically_pure_conductivity_W_per_m_K": 150, "conductivity_in_100_nm_grains_W_per_m_K": 62, "lattice_thermal_diffusivity_mm2_per_s": 53, "isochoric_heat_capacity_MJ_per_m3_K": 2.8, "heat_carriers": {"median_free_path_nm": 140, "median_speed_km_per_s": 3.9, "median_lifetime_ps": 28, "percent_of_heat_capacity_that_carries_half_the_heat": 8.8}, "heat_carriers_along_the_best_direction": {"median_speed_km_per_s": 3.1, "median_lifetime_ps": 28, "percent_of_heat_capacity_that_carries_half_the_heat": 5.4}, "heat_carriers_along_the_worst_direction": {"median_speed_km_per_s": 3.3, "median_lifetime_ps": 31, "percent_of_heat_capacity_that_carries_half_the_heat": 1.2}, "frequency_below_which_heat_is_carried_cm-1": {"50%": 198, "90%": 264}, "percent_of_heat_by_frequency_cm-1": {"0 to 50": 3, "50 to 100": 10, "100 to 150": 14, "150 to 200": 25, "200 to 250": 33, "250 to 300": 14, "over 300": 1}, "percent_of_heat_by_branch": {"1": 32, "2": 32, "3": 24, "4": 8, "5": 3, "6": 1, "7 to 9": 0}, "modes_that_carry_the_most_heat": [{"branch": 3, "at": "q = (0, 0, 1/13)", "equivalent_wavevectors": 2, "frequency_cm-1": 50, "speed_km_per_s": 8.8, "lifetime_ps": 250, "percent_of_heat": 1.4}, {"branch": 3, "at": "q = (1/21, 0, 0)", "equivalent_wavevectors": 6, "frequency_cm-1": 56, "speed_km_per_s": 8.8, "lifetime_ps": 78, "percent_of_heat": 1.4}, {"branch": 2, "at": "q = (0, 1/21, 1/13)", "equivalent_wavevectors": 6, "frequency_cm-1": 46, "speed_km_per_s": 5.8, "lifetime_ps": 110, "percent_of_heat": 0.7}, {"branch": 3, "at": "q = (0, 1/21, 1/13)", "equivalent_wavevectors": 6, "frequency_cm-1": 70, "speed_km_per_s": 8.1, "lifetime_ps": 53, "percent_of_heat": 0.7}, {"branch": 2, "at": "q = (1/21, 0, 1/13)", "equivalent_wavevectors": 6, "frequency_cm-1": 47, "speed_km_per_s": 5.8, "lifetime_ps": 91, "percent_of_heat": 0.6}, {"branch": 2, "at": "q = (1/21, 0, 0)", "equivalent_wavevectors": 6, "frequency_cm-1": 34, "speed_km_per_s": 5.5, "lifetime_ps": 84, "percent_of_heat": 0.6}, {"branch": 3, "at": "q = (2/21, 1/21, 0)", "equivalent_wavevectors": 12, "frequency_cm-1": 144, "speed_km_per_s": 7.8, "lifetime_ps": 32, "percent_of_heat": 0.5}, {"branch": 3, "at": "q = (1/21, 0, 1/13)", "equivalent_wavevectors": 6, "frequency_cm-1": 61, "speed_km_per_s": 7.2, "lifetime_ps": 48, "percent_of_heat": 0.5}], "heat_capacity_weighted_anharmonic_linewidth_percent_of_frequency": 0.27, "cubic_forces_at_classical_thermal_displacements_percent_of_harmonic": 12, "four_phonon_percent_of_heat_carrying_phonons_scattering": 5, "tunnelling_percent_of_conductivity": 0}, "ground_state": {"method": "r²SCAN", "program": "dft", "energy_above_hull_meV_per_atom": 12, "magnetic_order": "none"}, "notes_on_the_results": {"notes": ["Its phonons live so long that scattering by electrons, which is left out, may well dominate. So the conductivity may be several times too high, and fall too fast with temperature.", "The conductivity would be 9% higher without four-phonon scattering, and 28% lower in the relaxation-time approximation.", "Our own correction for the longest sound waves, which phono3py's mesh samples poorly, gives 3% of the conductivity.", "A separate calculation of its harmonic spectrum, by frozen waves, found no imaginary mode at its own wavevectors.", "The remaining notes are on the crystal's structure and ground state.", "The crystal lies 12 meV per atom above another structure of this formula, one built by analogy with a form of Nb₂C, in space group Pnma."]}, "run_times": {"this_property": ["Drawing of randomly displaced supercells: 1 s on 4 vCPUs (Intel Xeon).", "r²SCAN single point, 98 runs: from 8 s (21 atoms, 75 k-points) to 75 s (30 atoms, 4×4×4 k-mesh) on 16 vCPUs, summing to 33 min.", "r²SCAN single point, 2 runs (18 atoms, 75 k-points): 32 to 33 s each on 4 vCPUs (Intel Xeon).", "phono3py and FourPhonon, phonon Boltzmann transport with three-phonon scattering and randomly sampled four-phonon processes, after a fit of force constants to given forces (3 atoms, 5,733 three-phonon q-points): 5.5 min on 16 vCPUs (Intel Xeon).", "Together these used 10 vCPU-hours."]}}